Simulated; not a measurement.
{"formula": "CoRhSi", "space_group": "P4/nmm", "property": "Bader charges", "method": {"name": "r²SCAN, with Bader's analysis of the density", "program": "our DFT code", "known_error": "In our tests on over 100 crystals, our DFT code's and VASP's mean charges of an element differed by 0.01 e in the median, and by about 0.3 e at most, in perchlorates, where our DFT code's match a calculation with all the electrons."}, "notes": ["A Bader charge is not an oxidation state: in a salt it's usually smaller, and in an alloy it also counts how the atoms share the space.", "Our own script averages the atoms' charges, and gives any maximum of the density on a bond between two like atoms of a non-metal or metalloid to those atoms.", "Electrons between the atoms, as in an electride, count as an atom's unless the density has a maximum there.", "The remaining notes are on the crystal's structure and ground state.", "r²SCAN puts the magnetic metals Cr, Fe and Co too low in energy beside many of their compounds, so one that has been made can seem unstable, most of all where that element is among its competing phases.", "r²SCAN can give a metal moments that are too large, or that the real one lacks, and can choose the wrong order."], "caution": "The crystal's structure or ground state is in some doubt; see the notes after the results.", "values": {"mean_charges_e": {"Co": -0.01, "Rh": -0.56, "Si": 0.56}, "mean_basin_volumes_Å3": {"Co": 10.4, "Rh": 16.0, "Si": 10.4}}, "structure": {"origin_choice": 2, "cell": {"a": 3.468, "c": 6.138}, "sites": [["Co", "2a", 0.75, 0.25, 0], ["Rh", "2c", 0.25, 0.25, 0.3538], ["Si", "2c", 0.25, 0.25, 0.7372]], "relaxed_in": "r²SCAN", "starting_structure": "a calculated one from the Alexandria database"}, "ground_state": {"method": "r²SCAN", "program": "our DFT code", "energy_above_hull_meV_per_atom": 60, "magnetic_order": "antiferromagnetic"}, "notes_on_the_results": {"notes": ["The remaining notes are on the crystal's structure and ground state.", "The pattern of the opposed spins is in doubt, since the order that was lowest in rougher runs seems to lack a change of structure by which the ground state gained.", "In its magnetic order, a distortion strains the crystal by up to 1.9% and shifts atoms by up to 0.07 Å, which is averaged out in the structure that is given."]}, "run_times": {"this_property": ["Our DFT code, r²SCAN single point with Bader charges (12 atoms, 576 k-points, spin-polarised): 40 s on 16 vCPUs (AMD EPYC)."]}}